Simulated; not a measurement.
{"formula": "SrTeS3", "space_group": "Pna2_1", "property": "band gap", "method": {"name": "HSE06, without phonons or spin–orbit coupling, but for the values that name the coupling", "program": "dft", "known_error": "In our tests on 150 semiconductors to which it gave 1 to 4 eV, HSE06 missed the measured gap by 0.3 eV on average, and was up to about 1 eV too narrow in ionic ones."}, "notes": ["The change that spin–orbit coupling makes to the gap is from HSE06 made self-consistent with it.", "In our tests on 16 gaps under 4 eV, HSE06 with the coupling was 0.2 eV narrower than measured on average, and it can be 1 eV narrower in an ionic crystal."], "caution": "The crystal's structure or ground state is in some doubt; see the notes after the results.", "structure": {"cell": {"a": 7.684, "b": 6.912, "c": 10.045}, "sites": [["Sr", "4a", 0.1056, 0.0414, 0], ["Te", "4a", 0.04, 0.5381, 0.214], ["S", "4a", 0.0368, 0.3576, 0.4965], ["S", "4a", 0.1714, 0.8205, 0.3036], ["S", "4a", 0.2058, 0.8431, 0.6833]], "relaxed_in": "r²SCAN+rVV10", "starting_structure": "a calculated one from the Alexandria database"}, "values": {"band_gap_eV": 2.01, "gap_type": "direct", "valence_top_at": "Γ", "conduction_bottom_at": "Γ", "least_direct_gap_eV": 2.01, "band_gap_with_spin_orbit_eV": 1.93, "least_direct_gap_with_spin_orbit_eV": 1.93}, "ground_state": {"method": "r²SCAN+rVV10", "program": "dft", "energy_above_hull_meV_per_atom": 25, "band_gap_eV": 1.57, "band_gap_with_spin_orbit_eV": 1.49, "magnetic_order": "none"}, "notes_on_the_results": {"notes": ["The remaining notes are on the crystal's structure and ground state.", "The crystal lies 25 meV per atom above another structure of this formula, one built by analogy with a form of SrSnS₃, in space group P2_12_12_1."]}, "run_times": {"this_property": ["HSE06 single point with band energies (20 atoms, 24 k-points, bands at 3 k-points): 43 s on 32 vCPUs (AMD EPYC).", "HSE06 single point (20 atoms, 8 k-points): 27 s on 16 vCPUs (AMD EPYC).", "HSE06+SOC single point (20 atoms, 8 k-points): 2.1 min on 16 vCPUs (AMD EPYC).", "Together these used 64 vCPU-minutes."]}}